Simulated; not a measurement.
{"series": "Wet etching of Si(OH)₃–SiH₃, with 1 further water molecule", "what_changes": "the etchant", "about": "These values are gathered from the members' own records, and the series may have further members that aren't given here. A pair of members is compared in the methods that have both. The methods disagree on it if two put it in opposite orders, each by more than any stated margin, and it's otherwise too close to tell if one is within that margin. Signs are counted likewise. A percentage is null where the mean size is within the margin. Agreement between methods doesn't show that they're right.", "quantities": [{"quantity": "the free-energy barrier at 25 °C, in kJ/mol, as the largest rise from the separate reactants, their complex or an intermediate", "methods_and_checks": ["Each cluster is a free molecule, whose name gives the bond that breaks after a dash, or as atoms 1 and 2 of its SMILES, and one step's rate isn't a film's etch rate. The functionals' values are def2-TZVPD single points by PySCF 2.15.1, in SMD water unless another continuum is named, on B3LYP-D4's structures, which a learned potential proposed, and with B3LYP-D4's vibrations. Any CCSD(T) is Psi4 1.11's DLPNO, with MP2's correction to the basis limit and ωB97M-V's solvation. The separate reactants are the cluster alone, and the etchant with its waters, each at 1 mol/L but for water, which is pure. Every method's barrier is along the path whose top is the lowest found by ωB97M-V, though it may start from a minimum beside that path, and every method's highest free energy is on that same path, which needn't be the lowest by the other methods. These calculations missed their check against measurements. ωB97M-V's barriers are 13 kJ/mol (17%) off on average for molecules in water, and order 49 of 53 clearly different pairs rightly, but its differences are about as far off as the measured ones are large. Against films' etch rates it's 27 kJ/mol (30%) off for Si, Ge and their compounds, and 44 (54%) too low for metals' oxides. It orders only 24 of 35 clear pairs of films rightly, and wrongly makes nitride faster than silica in dilute HF, and Ge slower than Si in H₂O₂.", {"for": ["OH⁻", "F⁻", "HF₂⁻", "HO₂⁻, as an oxidant"], "about": "The continuum alone hydrates a small ion too weakly, so with few waters the separate reactants lie too high, by tens of kJ/mol where there are none, and the levels above them are too low. The barrier can still be much higher, with so little water to carry a proton or hydrate the group that leaves."}, {"for": ["OH⁻"], "about": "Water's own path also runs in such a bath, so a barrier above water's doesn't mean that this etchant slows the step."}, {"for": ["H₂O₂, as an oxidant", "HO₂⁻, as an oxidant"], "about": "In our oxidations by peroxides, ωB97M-V is on average 14 kJ/mol (about 12% of the barrier) above CCSD(T) at 100 highest saddles whose O–O is over 1.7 Å, by up to 49, but on average level with it at 292 shorter ones. So a barrier with a long O–O is probably too high, and its choice between two mechanisms with unlike O–O lengths is unreliable."}, {"for": ["H₂O₂, as an oxidant", "HO₂⁻, as an oxidant"], "about": "The products' complex is the lowest oxidised form that was found, which may lie further steps beyond the last saddle."}], "members": [{"member": "water", "note": "Associative.", "ωB97M-V": 112.5, "PBE0-D3(BJ)": 113.2, "r²SCAN-D4": 107.4, "LC-ωPBE-D3(BJ)": 129.5, "CCSD(T)": 128.6, "ωB97M-V in C-PCM": 123.6}, {"member": "OH⁻", "note": "Associative.", "ωB97M-V": 45.9, "PBE0-D3(BJ)": 51.0, "r²SCAN-D4": 48.2, "LC-ωPBE-D3(BJ)": 47.0, "CCSD(T)": 51.3, "ωB97M-V in C-PCM": 41.4}, {"member": "HF", "note": "Associative.", "ωB97M-V": 95.3, "PBE0-D3(BJ)": 99.6, "r²SCAN-D4": 92.1, "LC-ωPBE-D3(BJ)": 116.0, "CCSD(T)": 106.2, "ωB97M-V in C-PCM": 110.2}, {"member": "F⁻", "note": "Associative.", "ωB97M-V": 15.8, "PBE0-D3(BJ)": 27.8, "r²SCAN-D4": 23.3, "LC-ωPBE-D3(BJ)": 31.5, "CCSD(T)": 19.7, "ωB97M-V in C-PCM": 19.7}, {"member": "HF₂⁻", "note": "Associative.", "ωB97M-V": 48.3, "PBE0-D3(BJ)": 55.2, "r²SCAN-D4": 52.9, "LC-ωPBE-D3(BJ)": 74.0, "CCSD(T)": 51.4, "ωB97M-V in C-PCM": 44.3}, {"member": "H₂O₂, as an oxidant", "note": "Oxidation in several steps.", "ωB97M-V": 107.7, "PBE0-D3(BJ)": 106.1, "LC-ωPBE-D3(BJ)": 117.3, "CCSD(T)": 115.7, "ωB97M-V in C-PCM": 111.7}, {"member": "HO₂⁻, as an oxidant", "note": "Oxidation in several steps.", "ωB97M-V": 28.7, "PBE0-D3(BJ)": 24.6, "r²SCAN-D4": 23.4, "LC-ωPBE-D3(BJ)": 51.2, "CCSD(T)": 22.5, "ωB97M-V in C-PCM": 25.8}]}, {"quantity": "the path's highest free energy above the separate reactants at 25 °C, in kJ/mol", "methods_and_checks": ["Each cluster is a free molecule, whose name gives the bond that breaks after a dash, or as atoms 1 and 2 of its SMILES, and one step's rate isn't a film's etch rate. The functionals' values are def2-TZVPD single points by PySCF 2.15.1, in SMD water unless another continuum is named, on B3LYP-D4's structures, which a learned potential proposed, and with B3LYP-D4's vibrations. Any CCSD(T) is Psi4 1.11's DLPNO, with MP2's correction to the basis limit and ωB97M-V's solvation. The separate reactants are the cluster alone, and the etchant with its waters, each at 1 mol/L but for water, which is pure. Every method's barrier is along the path whose top is the lowest found by ωB97M-V, though it may start from a minimum beside that path, and every method's highest free energy is on that same path, which needn't be the lowest by the other methods. These calculations missed their check against measurements. ωB97M-V's barriers are 13 kJ/mol (17%) off on average for molecules in water, and order 49 of 53 clearly different pairs rightly, but its differences are about as far off as the measured ones are large. Against films' etch rates it's 27 kJ/mol (30%) off for Si, Ge and their compounds, and 44 (54%) too low for metals' oxides. It orders only 24 of 35 clear pairs of films rightly, and wrongly makes nitride faster than silica in dilute HF, and Ge slower than Si in H₂O₂.", {"for": ["OH⁻", "F⁻", "HF₂⁻", "HO₂⁻, as an oxidant"], "about": "The continuum alone hydrates a small ion too weakly, so with few waters the separate reactants lie too high, by tens of kJ/mol where there are none, and the levels above them are too low. The barrier can still be much higher, with so little water to carry a proton or hydrate the group that leaves."}, {"for": ["OH⁻"], "about": "Water's own path also runs in such a bath, so a barrier above water's doesn't mean that this etchant slows the step."}, {"for": ["H₂O₂, as an oxidant", "HO₂⁻, as an oxidant"], "about": "In our oxidations by peroxides, ωB97M-V is on average 14 kJ/mol (about 12% of the barrier) above CCSD(T) at 100 highest saddles whose O–O is over 1.7 Å, by up to 49, but on average level with it at 292 shorter ones. So a barrier with a long O–O is probably too high, and its choice between two mechanisms with unlike O–O lengths is unreliable."}, {"for": ["H₂O₂, as an oxidant", "HO₂⁻, as an oxidant"], "about": "The products' complex is the lowest oxidised form that was found, which may lie further steps beyond the last saddle."}], "members": [{"member": "water", "ωB97M-V": 112.5, "PBE0-D3(BJ)": 113.2, "r²SCAN-D4": 107.4, "LC-ωPBE-D3(BJ)": 129.5, "CCSD(T)": 128.6, "ωB97M-V in C-PCM": 123.6}, {"member": "OH⁻", "ωB97M-V": 15.8, "PBE0-D3(BJ)": 17.9, "r²SCAN-D4": 11.1, "LC-ωPBE-D3(BJ)": 22.3, "CCSD(T)": 19.5, "ωB97M-V in C-PCM": -1.6}, {"member": "HF", "ωB97M-V": 95.3, "PBE0-D3(BJ)": 99.6, "r²SCAN-D4": 92.1, "LC-ωPBE-D3(BJ)": 116.0, "CCSD(T)": 106.2, "ωB97M-V in C-PCM": 110.2}, {"member": "F⁻", "ωB97M-V": 1.4, "PBE0-D3(BJ)": 8.7, "r²SCAN-D4": -0.7, "LC-ωPBE-D3(BJ)": 20.6, "CCSD(T)": 5.3, "ωB97M-V in C-PCM": 1.3}, {"member": "HF₂⁻", "ωB97M-V": 48.3, "PBE0-D3(BJ)": 55.2, "r²SCAN-D4": 50.5, "LC-ωPBE-D3(BJ)": 74.0, "CCSD(T)": 51.4, "ωB97M-V in C-PCM": 44.3}, {"member": "H₂O₂, as an oxidant", "ωB97M-V": 107.7, "PBE0-D3(BJ)": 106.1, "LC-ωPBE-D3(BJ)": 117.3, "CCSD(T)": 115.7, "ωB97M-V in C-PCM": 111.7}, {"member": "HO₂⁻, as an oxidant", "ωB97M-V": 15.1, "PBE0-D3(BJ)": 8.6, "r²SCAN-D4": 1.9, "LC-ωPBE-D3(BJ)": 42.0, "CCSD(T)": 8.2, "ωB97M-V in C-PCM": -1.7}]}, {"quantity": "the free energy of the whole reaction with the neutral reagent, between separate molecules with no explicit water at 25 °C, in kJ/mol", "methods_and_checks": ["Each cluster is a free molecule, whose name gives the bond that breaks after a dash, or as atoms 1 and 2 of its SMILES, and one step's rate isn't a film's etch rate. The functionals' values are def2-TZVPD single points by PySCF 2.15.1, in SMD water unless another continuum is named, on B3LYP-D4's structures, which a learned potential proposed, and with B3LYP-D4's vibrations. Any CCSD(T) is Psi4 1.11's DLPNO, with MP2's correction to the basis limit and ωB97M-V's solvation. The separate reactants are the cluster alone, and the etchant with its waters, each at 1 mol/L but for water, which is pure.", "Against eight measured equilibria, ωB97M-V's net reactions are 28 kJ/mol (109%) too favourable for the four in which HF replaces a borate's OH, and 6 (47%) off on average for the rest.", {"for": ["HF"], "about": "Against the NBS tables (Wagman et al., J. Phys. Chem. Ref. Data 11, Suppl. 2, 1982), ωB97M-V in SMD hydrates a lone HF 14 kJ/mol (43%) too weakly, and a water 4 kJ/mol (16%) too strongly, which by itself makes the side with HF too high."}], "members": [{"member": "water", "ωB97M-V": -129.6, "PBE0-D3(BJ)": -109.9, "r²SCAN-D4": -124.5, "LC-ωPBE-D3(BJ)": -115.9, "CCSD(T)": -125.7, "ωB97M-V in C-PCM": -133.7}, {"member": "HF", "ωB97M-V": -163.8, "PBE0-D3(BJ)": -142.8, "r²SCAN-D4": -160.7, "LC-ωPBE-D3(BJ)": -148.9, "CCSD(T)": -160.9, "ωB97M-V in C-PCM": -165.5}, {"member": "H₂O₂, as an oxidant", "ωB97M-V": -546.9, "PBE0-D3(BJ)": -521.1, "r²SCAN-D4": -536.5, "LC-ωPBE-D3(BJ)": -535.5, "CCSD(T)": -557.8, "ωB97M-V in C-PCM": -549.1}], "agreement": {"margin": 4.0, "all methods": {"on_each_member's_sign": {"agree": 3, "disagree": 0}, "on_each_pair's_order": {"agree": 3, "disagree": 0}}, "PBE0-D3(BJ) against ωB97M-V": {"on_each_member's_sign": {"agree": 3, "disagree": 0}, "on_each_pair's_order": {"agree": 3, "disagree": 0}, "mean_difference": 22.2, "mean_absolute_difference_as_percent_of_the_mean_size": 7.9, "mean_absolute_difference_in_changes_between_members_as_percent_of_their_mean_size": 1.5}, "r²SCAN-D4 against ωB97M-V": {"on_each_member's_sign": {"agree": 3, "disagree": 0}, "on_each_pair's_order": {"agree": 3, "disagree": 0}, "mean_difference": 6.2, "mean_absolute_difference_as_percent_of_the_mean_size": 2.2, "mean_absolute_difference_in_changes_between_members_as_percent_of_their_mean_size": 1.7}, "LC-ωPBE-D3(BJ) against ωB97M-V": {"on_each_member's_sign": {"agree": 3, "disagree": 0}, "on_each_pair's_order": {"agree": 3, "disagree": 0}, "mean_difference": 13.3, "mean_absolute_difference_as_percent_of_the_mean_size": 4.8, "mean_absolute_difference_in_changes_between_members_as_percent_of_their_mean_size": 0.8}, "CCSD(T) against ωB97M-V": {"on_each_member's_sign": {"agree": 3, "disagree": 0}, "on_each_pair's_order": {"agree": 3, "disagree": 0}, "mean_difference": -1.37, "mean_absolute_difference_as_percent_of_the_mean_size": 2.1, "mean_absolute_difference_in_changes_between_members_as_percent_of_their_mean_size": 3.5}, "ωB97M-V in C-PCM against ωB97M-V": {"on_each_member's_sign": {"agree": 3, "disagree": 0}, "on_each_pair's_order": {"agree": 3, "disagree": 0}, "mean_difference": -2.67, "mean_absolute_difference_as_percent_of_the_mean_size": 1.0, "mean_absolute_difference_in_changes_between_members_as_percent_of_their_mean_size": 0.6}}}]}